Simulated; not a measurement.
{"material": "Si₀.₁₈₇₅Ge₀.₈₁₂₅/Ge on Si₀.₅Ge₀.₅(001)", "family": "junctions of silicon, germanium and tin", "design": {"substrate": "Si0.5Ge0.5", "face": "001", "first": "Si0.1875Ge0.8125", "second": "Ge"}, "junction": "Si₀.₁₈₇₅Ge₀.₈₁₂₅/Ge on Si₀.₅Ge₀.₅(001)", "substrate": "Si0.5Ge0.5", "face": "001", "method": "VASP. Each layer is strained to the substrate's lattice and relaxed in r²SCAN+rVV10. Its band edges are HSE06's, plus the shift that spin–orbit coupling gives the valence edge in r²SCAN. A superlattice of the two, relaxed in r²SCAN, lines them up. An alloy's conduction edge is the centre of its lowest unfolded valley. Its valence edge comes from the centre of its cell's three top levels, split again by the standard three-band formula, with its parents' calculated splitting under this strain and the cell's own strength of spin–orbit coupling.", "check_against_measurements": {"summary": "Against 19 measured junctions on (001), the barrier for holes missed by 0.10 eV on average, which passed narrowly. Most were measured by only one laboratory each, 17 have pure silicon as one side, and only three differ in tin, by up to 10%. The four barriers for electrons all join silicon to alloys with at most 35% germanium, so those in germanium-rich or tin alloys are unchecked, as are junctions of germanium with its tin alloys, the (110) face and the gaps.", "properties": {"barrier for holes": {"bar": "met", "least_change_taken_as_resolved": "0.2 eV"}, "barrier for electrons": {"bar": "missed, with only four measured junctions against the six needed, though those were 0.05 eV off on average", "least_change_taken_as_resolved": "0.2 eV"}}}, "limits": "The atoms are at rest and the interfaces abrupt. Each layer is taken as coherent and uniform, whether or not it could be grown so. This method's gaps are mostly too small, by up to about 0.3 eV in cubic III–V compounds, 0.5 in cubic II–VI ones and 0.9 in ZnO, so it can close a narrow gap that is really open. Against the centre of the top levels in cells of 256 atoms, in r²SCAN without spin–orbit coupling, an alloy's valence edge was mostly within 0.04 eV, but up to 0.12 too low in alloys of very unlike anions, whose highest, partly localised level lay up to 0.18 above it. The small cell also mixes the valleys, so the conduction edge can lie 0.3 eV above the cell's lowest level, and is then uncertain by about 0.1.", "definition": "A barrier is the step in energy that a carrier meets in passing from the first layer into the second, as the mean of the superlattice's two interfaces. For electrons it is the second layer's conduction edge less the first's, and for holes the first layer's valence edge less the second's.", "barriers_eV": {"HSE06": {"electrons": 0.065, "holes": -0.182}, "HSE06 with spin–orbit coupling": {"electrons": 0.065, "holes": -0.196}}, "alignment_as_calculated": "of type II, with electrons in the first layer and holes in the second, whose edges lie 0.62 eV apart, though its smaller barrier is near enough to zero for the method's error to change the type", "first_layer": {"material": "Si0.1875Ge0.8125", "cell": "one special quasirandom structure of 32 atoms", "unstrained_a_by_Vegards_law_A": 5.609, "mean_strain_in_plane_percent": -1.21, "strain_along_growth_axis_percent": 0.76, "mean_tensile_stress_in_plane_GPa": -1.8, "mean_bond_lengths_A": {"Ge–Ge": 2.43, "Si–Ge": 2.392, "Si–Si": 2.352}, "band_gap_eV": {"HSE06": 0.895, "HSE06 with spin–orbit coupling": 0.812}, "HSE06_valleys_above_conduction_edge_eV": {"Δ": [0.0, 0.0, 0.17], "X": [0.12, 0.13, 0.26], "L": [0.12, 0.14, 0.14, 0.13], "Γ": [0.69]}, "splitting_of_top_two_valence_bands_from_its_parents_under_this_strain_eV": 0.088, "small_cells_own_highest_level_above_the_valence_edge_eV": -0.002, "structure_before_relaxing": {"cell_A": [[7.836, 0.0, 0.0], [0.0, 7.836, 0.0], [0.0, 0.0, 11.347]], "symbols": ["Ge", "Ge", "Si", "Ge", "Si", "Ge", "Ge", "Ge", "Ge", "Ge", "Ge", "Ge", "Si", "Ge", "Ge", "Ge", "Ge", "Si", "Ge", "Ge", "Ge", "Ge", "Ge", "Ge", "Ge", "Ge", "Si", "Ge", "Ge", "Si", "Ge", "Ge"], "positions_A": [[0.0, 0.0, 0.709], [1.959, 0.0, 2.128], [1.959, 1.959, 3.546], [0.0, 1.959, 4.964], [0.0, 0.0, 6.383], [1.959, 0.0, 7.801], [1.959, 1.959, 9.22], [0.0, 1.959, 10.638], [0.0, 3.918, 0.709], [1.959, 3.918, 2.128], [1.959, 5.877, 3.546], [0.0, 5.877, 4.964], [0.0, 3.918, 6.383], [1.959, 3.918, 7.801], [1.959, 5.877, 9.22], [0.0, 5.877, 10.638], [3.918, 0.0, 0.709], [5.877, 0.0, 2.128], [5.877, 1.959, 3.546], [3.918, 1.959, 4.964], [3.918, 0.0, 6.383], [5.877, 0.0, 7.801], [5.877, 1.959, 9.22], [3.918, 1.959, 10.638], [3.918, 3.918, 0.709], [5.877, 3.918, 2.128], [5.877, 5.877, 3.546], [3.918, 5.877, 4.964], [3.918, 3.918, 6.383], [5.877, 3.918, 7.801], [5.877, 5.877, 9.22], [3.918, 5.877, 10.638]]}, "structure_after_relaxing": {"cell_A": [[7.836, 0.0, 0.0], [0.0, 7.836, 0.0], [0.0, 0.0, 11.303]], "symbols": ["Ge", "Ge", "Si", "Ge", "Si", "Ge", "Ge", "Ge", "Ge", "Ge", "Ge", "Ge", "Si", "Ge", "Ge", "Ge", "Ge", "Si", "Ge", "Ge", "Ge", "Ge", "Ge", "Ge", "Ge", "Ge", "Si", "Ge", "Ge", "Si", "Ge", "Ge"], "positions_A": [[-0.031, -0.001, 0.736], [1.955, 0.026, 2.148], [1.949, 1.962, 3.551], [0.018, 1.96, 4.969], [-0.001, 0.001, 6.344], [1.93, -0.004, 7.742], [1.951, 1.955, 9.179], [-0.014, 1.957, 10.603], [-0.001, 3.917, 0.717], [1.955, 3.89, 2.148], [1.95, 5.873, 3.55], [-0.034, 5.878, 4.969], [-0.029, 3.919, 6.361], [1.932, 3.922, 7.744], [1.952, 5.881, 9.179], [-0.004, 5.878, 10.602], [3.95, -0.001, 0.737], [5.882, -0.025, 2.149], [5.886, 1.933, 3.524], [3.898, 1.961, 4.922], [3.917, 0.001, 6.345], [5.904, 0.005, 7.741], [5.885, 1.986, 9.148], [3.931, 1.957, 10.592], [3.919, 3.917, 0.718], [5.881, 3.945, 2.149], [5.887, 5.902, 3.525], [3.952, 5.878, 4.922], [3.948, 3.919, 6.361], [5.904, 3.915, 7.742], [5.886, 5.851, 9.148], [3.924, 5.878, 10.591]]}}, "second_layer": {"material": "Ge", "cell": "four atoms", "unstrained_a_by_Vegards_law_A": 5.65, "mean_strain_in_plane_percent": -1.93, "strain_along_growth_axis_percent": 1.45, "mean_tensile_stress_in_plane_GPa": -3.0, "mean_bond_lengths_A": {"Ge–Ge": 2.427}, "band_gap_eV": {"HSE06": 0.778, "HSE06 with spin–orbit coupling": 0.681}, "HSE06_valleys_above_conduction_edge_eV": {"L": [0.0, 0.0, 0.0, 0.0], "Δ": [0.03, 0.03, 0.36], "X": [0.25, 0.25, 0.54], "Γ": [0.27]}, "r2SCAN_splitting_of_top_two_valence_bands_eV": 0.123, "structure_before_relaxing": {"cell_A": [[3.918, 0.0, 0.0], [0.0, 3.918, 0.0], [0.0, 0.0, 5.754]], "symbols": ["Ge", "Ge", "Ge", "Ge"], "positions_A": [[0.0, 0.0, 0.719], [1.959, 0.0, 2.158], [1.959, 1.959, 3.597], [0.0, 1.959, 5.035]]}, "structure_after_relaxing": {"cell_A": [[3.918, 0.0, 0.0], [0.0, 3.918, 0.0], [0.0, 0.0, 5.732]], "symbols": ["Ge", "Ge", "Ge", "Ge"], "positions_A": [[0.0, -0.0, 0.716], [1.959, 0.0, 2.149], [1.959, 1.959, 3.582], [-0.0, 1.959, 5.015]]}}, "superlattice_before_relaxing": {"cell_A": [[7.836, 0.0, 0.0], [0.0, 7.836, 0.0], [0.0, 0.0, 34.151]], "symbols": ["Ge", "Ge", "Si", "Ge", "Si", "Ge", "Ge", "Ge", "Ge", "Ge", "Ge", "Ge", "Si", "Ge", "Ge", "Ge", "Ge", "Si", "Ge", "Ge", "Ge", "Ge", "Ge", "Ge", "Ge", "Ge", "Si", "Ge", "Ge", "Si", "Ge", "Ge", "Ge", "Ge", "Si", "Ge", "Ge", "Ge", "Ge", "Ge", "Ge", "Si", "Ge", "Ge", "Ge", "Ge", "Si", "Ge", "Ge", "Ge", "Ge", "Ge", "Ge", "Ge", "Ge", "Ge", "Ge", "Ge", "Ge", "Ge", "Ge", "Ge", "Ge", "Ge", "Ge", "Ge", "Ge", "Ge", "Ge", "Ge", "Ge", "Ge", "Ge", "Ge", "Ge", "Ge", "Ge", "Ge", "Ge", "Ge", "Ge", "Ge", "Ge", "Ge", "Ge", "Ge", "Ge", "Ge", "Ge", "Ge", "Ge", "Ge", "Ge", "Ge", "Ge", "Ge"], "positions_A": [[7.805, 7.835, 0.736], [1.955, 0.026, 2.148], [1.949, 1.962, 3.551], [0.018, 1.96, 4.969], [7.835, 0.001, 6.344], [1.93, 7.832, 7.742], [1.951, 1.955, 9.179], [7.823, 1.957, 10.603], [7.835, 3.917, 0.717], [1.955, 3.89, 2.148], [1.95, 5.873, 3.55], [7.802, 5.878, 4.969], [7.808, 3.919, 6.361], [1.932, 3.922, 7.744], [1.952, 5.881, 9.179], [7.832, 5.878, 10.602], [3.95, 7.835, 0.737], [5.882, 7.811, 2.149], [5.886, 1.933, 3.524], [3.898, 1.961, 4.922], [3.917, 0.001, 6.345], [5.904, 0.005, 7.741], [5.885, 1.986, 9.148], [3.931, 1.957, 10.592], [3.919, 3.917, 0.718], [5.881, 3.945, 2.149], [5.887, 5.902, 3.525], [3.952, 5.878, 4.922], [3.948, 3.919, 6.361], [5.904, 3.915, 7.742], [5.886, 5.851, 9.148], [3.924, 5.878, 10.591], [7.805, 7.835, 12.04], [1.955, 0.026, 13.452], [1.949, 1.962, 14.855], [0.018, 1.96, 16.272], [7.835, 3.917, 12.021], [1.955, 3.89, 13.451], [1.95, 5.873, 14.854], [7.802, 5.878, 16.272], [3.95, 7.835, 12.04], [5.882, 7.811, 13.453], [5.886, 1.933, 14.827], [3.898, 1.961, 16.225], [3.919, 3.917, 12.021], [5.881, 3.945, 13.452], [5.887, 5.902, 14.828], [3.952, 5.878, 16.225], [0.0, 0.0, 17.672], [1.959, 0.0, 19.105], [1.959, 1.959, 20.538], [0.0, 1.959, 21.971], [0.0, 0.0, 23.404], [1.959, 0.0, 24.837], [1.959, 1.959, 26.27], [0.0, 1.959, 27.703], [0.0, 0.0, 29.136], [1.959, 0.0, 30.569], [1.959, 1.959, 32.002], [0.0, 1.959, 33.435], [0.0, 3.918, 17.672], [1.959, 3.918, 19.105], [1.959, 5.877, 20.538], [0.0, 5.877, 21.971], [0.0, 3.918, 23.404], [1.959, 3.918, 24.837], [1.959, 5.877, 26.27], [0.0, 5.877, 27.703], [0.0, 3.918, 29.136], [1.959, 3.918, 30.569], [1.959, 5.877, 32.002], [0.0, 5.877, 33.435], [3.918, 0.0, 17.672], [5.877, 0.0, 19.105], [5.877, 1.959, 20.538], [3.918, 1.959, 21.971], [3.918, 0.0, 23.404], [5.877, 0.0, 24.837], [5.877, 1.959, 26.27], [3.918, 1.959, 27.703], [3.918, 0.0, 29.136], [5.877, 0.0, 30.569], [5.877, 1.959, 32.002], [3.918, 1.959, 33.435], [3.918, 3.918, 17.672], [5.877, 3.918, 19.105], [5.877, 5.877, 20.538], [3.918, 5.877, 21.971], [3.918, 3.918, 23.404], [5.877, 3.918, 24.837], [5.877, 5.877, 26.27], [3.918, 5.877, 27.703], [3.918, 3.918, 29.136], [5.877, 3.918, 30.569], [5.877, 5.877, 32.002], [3.918, 5.877, 33.435]]}, "superlattice_after_relaxing": {"cell_A": [[7.836, 0.0, 0.0], [0.0, 7.836, 0.0], [0.0, 0.0, 34.151]], "symbols": ["Ge", "Ge", "Si", "Ge", "Si", "Ge", "Ge", "Ge", "Ge", "Ge", "Ge", "Ge", "Si", "Ge", "Ge", "Ge", "Ge", "Si", "Ge", "Ge", "Ge", "Ge", "Ge", "Ge", "Ge", "Ge", "Si", "Ge", "Ge", "Si", "Ge", "Ge", "Ge", "Ge", "Si", "Ge", "Ge", "Ge", "Ge", "Ge", "Ge", "Si", "Ge", "Ge", "Ge", "Ge", "Si", "Ge", "Ge", "Ge", "Ge", "Ge", "Ge", "Ge", "Ge", "Ge", "Ge", "Ge", "Ge", "Ge", "Ge", "Ge", "Ge", "Ge", "Ge", "Ge", "Ge", "Ge", "Ge", "Ge", "Ge", "Ge", "Ge", "Ge", "Ge", "Ge", "Ge", "Ge", "Ge", "Ge", "Ge", "Ge", "Ge", "Ge", "Ge", "Ge", "Ge", "Ge", "Ge", "Ge", "Ge", "Ge", "Ge", "Ge", "Ge", "Ge"], "positions_A": [[7.811, 7.835, 0.733], [1.952, 0.027, 2.154], [1.947, 1.964, 3.551], [0.017, 1.961, 4.968], [7.835, 0.001, 6.341], [1.93, 7.832, 7.739], [1.95, 1.955, 9.177], [7.822, 1.958, 10.602], [7.836, 3.917, 0.704], [1.951, 3.89, 2.144], [1.947, 5.871, 3.551], [7.8, 5.877, 4.968], [7.807, 3.918, 6.36], [1.932, 3.922, 7.74], [1.951, 5.881, 9.176], [7.831, 5.877, 10.602], [3.944, 7.835, 0.746], [5.885, 7.81, 2.144], [5.887, 1.933, 3.519], [3.899, 1.962, 4.917], [3.918, 0.001, 6.341], [5.905, 0.004, 7.738], [5.887, 1.987, 9.143], [3.933, 1.958, 10.585], [3.918, 3.917, 0.717], [5.884, 3.945, 2.142], [5.888, 5.902, 3.52], [3.953, 5.876, 4.917], [3.949, 3.918, 6.358], [5.904, 3.914, 7.738], [5.887, 5.85, 9.144], [3.925, 5.877, 10.585], [7.803, 7.835, 12.038], [1.96, 0.026, 13.438], [1.96, 1.955, 14.844], [0.023, 1.955, 16.239], [7.835, 3.917, 12.024], [1.96, 3.89, 13.45], [1.959, 5.88, 14.844], [7.805, 5.883, 16.24], [3.952, 7.835, 12.029], [5.877, 7.811, 13.447], [5.876, 1.931, 14.824], [3.895, 1.954, 16.238], [3.919, 3.917, 12.015], [5.876, 3.945, 13.451], [5.876, 5.904, 14.825], [3.949, 5.884, 16.237], [0.0, 0.001, 17.681], [1.961, -0.006, 19.109], [1.959, 1.961, 20.533], [0.002, 1.96, 21.973], [0.001, 0.0, 23.406], [1.959, -0.0, 24.841], [1.959, 1.959, 26.273], [0.001, 1.96, 27.707], [-0.0, -0.0, 29.139], [1.96, 0.001, 30.572], [1.961, 1.952, 32.018], [-0.01, 1.952, 33.439], [-0.006, 3.919, 17.67], [1.961, 3.924, 19.099], [1.959, 5.876, 20.542], [-0.001, 5.876, 21.973], [0.0, 3.918, 23.408], [1.959, 3.919, 24.841], [1.959, 5.877, 26.273], [0.001, 5.876, 27.707], [0.001, 3.918, 29.143], [1.96, 3.916, 30.583], [1.961, 5.884, 32.009], [0.002, 5.883, 33.438], [3.918, 0.001, 17.678], [5.875, 0.006, 19.11], [5.877, 1.96, 20.545], [3.916, 1.96, 21.973], [3.917, 0.0, 23.407], [5.877, 0.0, 24.84], [5.877, 1.96, 26.274], [3.918, 1.96, 27.706], [3.918, -0.0, 29.138], [5.876, -0.002, 30.572], [5.875, 1.957, 32.002], [3.927, 1.952, 33.447], [3.924, 3.919, 17.667], [5.875, 3.913, 19.108], [5.877, 5.877, 20.536], [3.919, 5.876, 21.973], [3.918, 3.918, 23.408], [5.877, 3.918, 24.84], [5.877, 5.877, 26.274], [3.917, 5.876, 27.706], [3.917, 3.918, 29.141], [5.876, 3.919, 30.574], [5.875, 5.878, 32.01], [3.916, 5.883, 33.447]]}, "run_times": ["r²SCAN+rVV10 relaxation of a strained layer in VASP, 2 runs (4 to 32 atoms): 169 to 4,463 s each on 16 vCPUs (AMD EPYC, Intel Xeon).", "r²SCAN and HSE06 levels of a strained layer in VASP, 2 runs (4 to 32 atoms): 235 to 2,096 s each on 16 vCPUs (AMD EPYC).", "r²SCAN levels of a strained layer, without and with spin–orbit coupling, in VASP, 2 runs (4 to 32 atoms): 37 to 582 s each on 16 vCPUs (AMD EPYC).", "r²SCAN relaxation of the superlattice in VASP (96 atoms): 555 s on 60 vCPUs (Intel Xeon)."]}